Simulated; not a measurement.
{"formula": "La3Rh9GeB2", "space_group": "P-3m1", "property": "optical response and colour of a metal", "method": {"name": "r²SCAN", "program": "dft", "known_error": "In our tests on 21 metals, its reflectance near 633 nm missed the measured one by 4 percentage points in the median, but by 19 to 28 in copper, TiN and AuAl₂, and in an earlier test by 38 in VN."}, "notes": ["The spectrum is that of independent particles, without local fields or spin–orbit coupling. The free electrons' damping isn't calculated, but taken as 0.1 eV. The transitions between bands are smeared by 0.1 eV, and their lifetimes, which would smooth peaks and dips, are left out.", "A reflectance is a flat surface's at normal incidence, and the colour is that of its mirror reflection in daylight. They and ε are means over polarisations. The film is free-standing and has that mean ε, and the sunlight is AM1.5G. The sphere is far smaller than the wavelength, and a value for a range is a mean over photon energy.", "r²SCAN misplaces the f levels of La, so the transitions from or to them are unreliable.", "The lowest plasmon is taken as the first energy at which ε₁ rises through zero with an ε₂ under 2, or under 5 if that zero is sharp. The strongest peak of energy loss can lie far higher. Over 8 eV ε₁ often grazes zero, so the plasmon can be many eV wide, and another zero could have counted. Its energy hasn't been tested against measurement."], "structure": {"cell": {"a": 6.152, "c": 7.614}, "sites": [["La", "1a", 0, 0, 0], ["La", "2d", "1/3", "2/3", 0.3356], ["Rh", "3e", 0.5, 0, 0], ["Rh", "6i", 0.1783, 0.8217, 0.6872], ["Ge", "1b", 0, 0, 0.5], ["B", "2d", "1/3", "2/3", 0.8548]], "relaxed_in": "r²SCAN", "starting_structure": "a calculated one from the Alexandria database"}, "values": {"unscreened_plasma_energy_of_free_electrons_eV": 3.08, "least_unscreened_plasma_energy_over_polarisations_eV": 2.86, "polarisation_of_plasmon_and_onset": "none, as they are those of the mean ε", "lowest_plasmon_eV": 12.55, "interband_onset_eV": null, "reflectance_percent": {"450 nm": 50, "550 nm": 54, "633 nm": 55, "650 nm": 56}, "permittivity_at_633_nm": {"ε1": 4.0, "ε2": 26}, "interband_ε2": {"0.5 eV": 6.9, "0.75 eV": 5.2, "1 eV": 12, "1.25 eV": 22, "1.5 eV": 34, "2 eV": 25, "3 eV": 14, "5 eV": 11}, "colour_CIELAB": {"L*": 78, "a*": 0, "b*": 4, "C*": 4}, "sunlight_absorbed_by_an_opaque_piece_percent": 47, "daylight_through_a_10_nm_film_percent": 20, "width_of_hyperbolic_range_eV": 0.0, "absorption_of_a_small_sphere_in_water_um2_per_um3": {"400 to 700 nm": 13, "700 to 1350 nm": 2.8}, "mean_interband_ε2_from_800_to_2500_nm": 15}, "ground_state": {"method": "r²SCAN", "program": "dft", "energy_above_hull_meV_per_atom": 54, "magnetic_order": "none"}, "notes_on_the_results": {"notes": ["The free electrons' plasma energy is 3.08 eV (3.2 across c and 2.9 along c). The mean ε₁ first rises through zero at 0.65 eV, but with an ε₂ of 8.3 that is too damped to count as a plasmon. The lowest zero that is sharp, or has little loss, is the plasmon at 12.55 eV. By axis, the lowest plasmons are: none under 8 eV (a zero at 0.66 eV is too damped) across c and 7.39 eV (a zero at 0.64 eV is too damped) along c.", "Up to 8 eV, the mean ε₂ of the transitions between bands has a local peak of 35 at 1.6 eV. It is already over 1 at 0.3 eV, the lowest energy that is looked at, so no onset is given. A clear window, in which it stays under 1 just above the plasmon, is looked for only where the plasmon lies under 5 eV.", "At 633 nm, depending on the polarisation, it reflects 54% across c and 58% along c, a contrast of 3 points by the unrounded values.", "Between 0.5 and 5 eV, a small sphere of it in water absorbs with its most prominent peak at 0.63 eV, where its cross-section for each volume is 7.5 μm² per μm³ and ε is −1.1 + 8.1i for the polarisation that absorbs most. By 5 eV that cross-section has risen further, to 48. The sphere's plasmon needs ε₁ near −3.5 and a small ε₂.", "From 2.66 eV to 3.00 eV, ε₁ is negative for one polarisation and positive for another, and that is the widest of several such stretches. But to count as hyperbolic it has to be larger in size than ε₂ in both, and no such range is 0.05 eV wide. Within that stretch it comes nearest at 2.92 eV, where ε is −0.28 + 15i across c and 0.67 + 14i along c."]}, "run_times": {"this_property": ["r²SCAN single point with independent-particle optics (15 atoms, 288 k-points, 260 bands, k·p interpolation between the k-points): 7.8 min on 4 vCPUs (Intel Xeon)."]}}